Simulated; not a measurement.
{"formula": "Cs3V2Br9", "space_group": "P6_3/mmc", "property": "lattice thermal conductivity", "of": {"temperature_K": 300}, "method": {"name": "the phonons' Boltzmann equation with three-phonon, four-phonon and isotope scattering but none by spins, and wave-like tunnelling between branches, on forces from r²SCAN+U+rVV10", "program": "The DFT code, phono3py 4.13 and FourPhonon 1.3, with our own scripts for the force constants", "known_error": "In our test of r²SCAN near 300 K on 7 crystals with such strongly damped phonons, it was typically a factor of 1.4 from the measured value, and mostly too low. None of those was a metal or a magnet, or held hydrogen."}, "notes": ["The crystal is taken as perfectly ordered, and any mixing of its elements on one kind of site, as in a solid solution, would usually lower the conductivity, and greatly if their masses differ widely.", "The conductivity is a mean over directions, for the perfect lattice as it is at 0 K, whether or not that survives to this temperature.", "The force constants were fitted to the forces in 46 randomly displaced supercells, with Born charges found by perturbation theory with PBEsol+U, on the crystal as relaxed in that, with a U of 2.4 eV on V.", "The forces are those of the ferromagnetic state that was calculated, at 0 K. Heat that the spins carry is left out, and so is their scattering of phonons. That scattering would lower the lattice's part, above all where the spins are disordered. In our test at 300 K, MnF₂, MnO and MnTe, and NiO and Fe₂O₃ with a U, came out at 0.7 to 1.4 times their measured conductivities, but Cr₂O₃ at 3.4 times.", "The strongest bonds set the cubic forces' share, which says little of a loosely held atom.", "The carriers' medians are weighted by the heat that each mode carries, and that of the free path needn't be the product of the other two. These medians follow whichever modes still carry the heat, so more scattering can raise them.", "Branches are counted from the lowest at each wavevector.", "The phonons' mesh has 243 wavevectors, and a listed mode's share of the heat is that of all its equivalent wavevectors together. The modes nearest Γ also stand for the longer waves that the mesh misses, so their shares, and those of the lowest frequencies, depend on the mesh.", "Tunnelling between branches is in the conductivity, and is left out of the shares of the heat and of the medians.", "An element's sites are numbered in the order in which the structure lists them.", "The heat capacity and the diffusivity too are the vibrations' alone.", "Wavevectors q are in the reciprocal axes of the conventional cell.", "The remaining notes are on the crystal's structure and ground state.", "In our tests on five chlorides and bromides, the gap in r²SCAN with a U was up to 1.5 eV too narrow.", "r²SCAN+U+rVV10 can choose the wrong magnetic order, or give one to a crystal that really has none."], "caution": "Some of these results are doubtful; see the notes after them.", "values": {"conductivity_W_per_m_K": 0.42, "conductivity_by_axis_W_per_m_K": {"a": 0.42, "b": 0.42, "c": 0.43}, "isotopically_pure_conductivity_W_per_m_K": 0.42, "conductivity_in_100_nm_grains_W_per_m_K": 0.38, "conductivity_by_axis_within_one_100_nm_grain_W_per_m_K": {"a": 0.37, "b": 0.37, "c": 0.39}, "frequency_below_which_heat_is_carried_in_100_nm_grains_cm-1": {"50%": 26, "90%": 64}, "percent_of_heat_by_the_lowest_three_branches_in_100_nm_grains": 46, "lattice_thermal_diffusivity_mm2_per_s": 0.34, "isochoric_heat_capacity_MJ_per_m3_K": 1.23, "heat_carriers": {"median_free_path_nm": 8.9, "median_speed_km_per_s": 1.3, "median_lifetime_ps": 5.8, "percent_of_heat_capacity_that_carries_half_the_heat": 1.0}, "frequency_below_which_heat_is_carried_cm-1": {"50%": 22, "90%": 56}, "percent_of_heat_by_frequency_cm-1": {"0 to 20": 46, "20 to 40": 37, "40 to 60": 8, "60 to 80": 3, "80 to 100": 1, "100 to 120": 0, "120 to 140": 1, "over 140": 4}, "percent_of_heat_by_branch": {"1": 16, "2": 20, "3": 14, "4": 8, "5": 16, "6": 4, "7 to 84": 24}, "modes_that_carry_the_most_heat": [{"branch": 3, "at": "q = (1/9, 0, 0)", "equivalent_wavevectors": 6, "frequency_cm-1": 15, "speed_km_per_s": 2.5, "lifetime_ps": 19, "percent_of_heat": 7.5}, {"branch": 5, "at": "q = (1/9, 0, 1/3)", "equivalent_wavevectors": 12, "frequency_cm-1": 19, "speed_km_per_s": 2.0, "lifetime_ps": 10, "percent_of_heat": 4.8}, {"branch": 2, "at": "q = (1/9, 0, 1/3)", "equivalent_wavevectors": 12, "frequency_cm-1": 13, "speed_km_per_s": 1.6, "lifetime_ps": 16, "percent_of_heat": 4.5}, {"branch": 2, "at": "q = (1/9, 0, 0)", "equivalent_wavevectors": 6, "frequency_cm-1": 8, "speed_km_per_s": 1.4, "lifetime_ps": 29, "percent_of_heat": 3.4}, {"branch": 1, "at": "q = (1/9, 0, 1/3)", "equivalent_wavevectors": 12, "frequency_cm-1": 11, "speed_km_per_s": 1.3, "lifetime_ps": 16, "percent_of_heat": 3.3}, {"branch": 5, "at": "q = (0, 0, 1/3)", "equivalent_wavevectors": 2, "frequency_cm-1": 16, "speed_km_per_s": 2.5, "lifetime_ps": 18, "percent_of_heat": 3.0}, {"branch": 1, "at": "q = (1/9, 0, 0)", "equivalent_wavevectors": 6, "frequency_cm-1": 6, "speed_km_per_s": 1.1, "lifetime_ps": 36, "percent_of_heat": 2.5}, {"branch": 5, "at": "q = (1/9, 1/9, 1/3)", "equivalent_wavevectors": 12, "frequency_cm-1": 27, "speed_km_per_s": 2.0, "lifetime_ps": 5.8, "percent_of_heat": 2.2}], "heat_capacity_weighted_anharmonic_linewidth_percent_of_frequency": 4.8, "cubic_forces_at_classical_thermal_displacements_percent_of_harmonic": 25, "four_phonon_percent_of_heat_carrying_phonons_scattering": 12, "tunnelling_percent_of_conductivity": 27}, "structure": {"cell": {"a": 7.525, "c": 18.605}, "sites": [["Cs", "2b", 0, 0, 0.25], ["Cs", "4f", "1/3", "2/3", 0.0784], ["V", "4f", "1/3", "2/3", 0.6571], ["Br", "6h", 0.511, 0.022, 0.25], ["Br", "12k", 0.1718, 0.3436, 0.5882]], "relaxed_in": "r²SCAN+U+rVV10 (U = 1 eV on V)", "starting_structure": "a guess, made by putting other elements into another crystal's structure, and relaxing or resizing it with learned potentials"}, "ground_state": {"method": "r²SCAN+U+rVV10", "program": "dft", "energy_above_hull_meV_per_atom": 0, "magnetic_order": "ferromagnetic", "kind_of_order_is_decided_in_this_method": false}, "notes_on_the_results": {"notes": ["Those differ slightly, which adds to the error of any difference between the runs, and can by itself fail a check.", "The conductivity would be 12% higher without four-phonon scattering, and unchanged in the relaxation-time approximation.", "Our own correction for the longest sound waves, which phono3py's mesh samples poorly, gives 10% of the conductivity.", "The grains' walls are taken to scatter every phonon. The conductivity in grains includes 0.11 W/(m K) of tunnelling, which was calculated again with the walls' scattering added to the modes' widths. The values by axis within one grain include tunnelling.", "Tunnelling isn't calculated again for the mean values without four-phonon scattering and with one isotope of each element, but is held at 0.11 W/(m K).", "By the fitted force constants, the lowest optical mode at Γ is 19 cm⁻¹, moving the atoms mostly perpendicular to c, with 62% of its kinetic energy on Br (34% on Br2 and 27% on Br1), 28% on Cs (15% on Cs1 and 12% on Cs2) and 10% on V; and the lowest mode of the waves that double the cell, at A, is 11 cm⁻¹, moving the atoms mostly perpendicular to c, with 59% of its kinetic energy on Br (39% on Br2 and 20% on Br1) and 33% on Cs (22% on Cs2 and 11% on Cs1). Under 40 cm⁻¹ the fit can be off by tens of cm⁻¹, and can hide a weak instability. A mode can be low because its atoms are heavy, so these shares needn't show which atom is held most loosely.", "At 300 K its phonons are strongly damped. Heat then also shifts their frequencies, which is left out, and can change the value by a third or more.", "A separate calculation of its harmonic spectrum, by frozen waves, found no imaginary mode at its own wavevectors.", "The remaining notes are on the crystal's structure and ground state.", "The magnetic order is undecided, since the lowest states are too close to rank with confidence.", "The gap depends on the order: in r²SCAN+U+rVV10 and on the same k-points, another state, with opposed spins and no net moment, has a gap that is 0.17 eV wider."]}, "run_times": {"this_property": ["Drawing of randomly displaced supercells: 2 s on 4 vCPUs (Intel Xeon).", "r²SCAN+U+rVV10 single point, 45 runs (spin-polarised): from 2.2 min (84 atoms, 3 k-points) to 36 min (140 atoms, 3 k-points) on 16 vCPUs, summing to 9.5 h.", "r²SCAN+U+rVV10 single point, 2 runs (spin-polarised): 7.7 min (112 atoms, 4 k-points) and 30 min (140 atoms, 2×2×2 k-mesh) on 32 vCPUs (Intel Xeon).", "r²SCAN+U+rVV10 single point, with its SCF unconverged, 3 runs (84 atoms, spin-polarised): from 19 min (3 k-points) to 1.7 h (12 k-points) on 16 vCPUs, summing to 2.7 h.", "r²SCAN+U+rVV10 single point, 2 runs (84 atoms, 3 k-points, spin-polarised): 70 to 80 min each on 16 vCPUs.", "r²SCAN+U+rVV10 single point (84 atoms, 12 k-points, spin-polarised): 2.8 h on 32 vCPUs (Intel Xeon).", "PBEsol+U single point, 2 runs (28 atoms, 18 k-points, spin-polarised): 25 to 40 s each on 4 vCPUs (Intel Xeon).", "PBEsol+U single point (28 atoms, 50 k-points, spin-polarised): 10 s on 16 vCPUs (AMD EPYC).", "PBEsol+U search for the lowest filling of the orbitals (28 atoms, 4 k-points, spin-polarised, light settings): 98 s on 4 vCPUs (Intel Xeon).", "PBEsol+U relaxation (28 atoms, 18 k-points, spin-polarised, 6 steps): 43 s on 16 vCPUs (Intel Xeon).", "PBEsol+U single point with band energies, 3 runs (28 atoms, 50 k-points, spin-polarised): from 24 s (bands at 10 k-points) to 69 s (bands at 41 k-points) on 16 vCPUs, summing to 2.0 min.", "PBEsol+U DFPT permittivity and Born charges with their ground state (28 atoms, 32 k-points, 72-point k-mesh for the field's response in a reduced basis, spin-polarised): 17 min on 16 vCPUs (Intel Xeon).", "phono3py and FourPhonon, phonon Boltzmann transport with three-phonon scattering and randomly sampled four-phonon processes, after a fit of force constants to given forces (28 atoms, 243 three-phonon q-points): 3.7 min on 16 vCPUs (AMD EPYC).", "Together these used 351 vCPU-hours."]}}